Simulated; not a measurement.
{"formula": "Fe3Co5", "space_group": "C2", "property": "relaxed structure and formation energy", "method": {"name": "r²SCAN", "program": "dft", "known_error": "On magnetic metals in our tests, it missed measured formation enthalpies by 0.08 eV per atom and volumes by 2% on average. Its competing phases and elements may have used any of our builds. Put on one zero, their energies agreed within 0.13 meV per atom in nine of ten, but about one magnetic run in fifty ended in another state."}, "notes": ["A learned potential took the relaxation's first steps, and DFT finished it. No distortion of lower symmetry was looked for, except any that an order of spins or orbitals brings, so the crystal may be unstable against one.", "The hull is built from a list of measured and predicted phases of these elements, in the same method. Most of those were relaxed by a learned potential and then loosely by DFT, which in a few left the potential's cell as it was.", "In our tests the cohesive energies of 22 transition metals missed by 0.4 eV per atom on average, and a compound carries its elements' errors in proportion.", "The states at the Fermi level are averaged over about 0.1 eV.", "A label such as Fe1 counts that element's sites, in the structure's order.", "The formation energy is relative to ferromagnetic bcc Fe and ferromagnetic fcc Co (lower in r²SCAN than its usual form).", "r²SCAN puts the magnetic metals Cr, Fe and Co too low in energy beside many of their compounds, so one that has been made can seem unstable, most of all where that element is among its competing phases. In our tests, the formation energies of CoSb, Co₂P, Zr₂Co, HfCo₂, FeGe, FeSi and Cr₃Si lay about 0.1 to 0.2 eV per atom above measured ones, but those of Pt's alloys with Cr or Fe (CrPt₃, FePt, FePt₃ and Fe₃Pt) lay about as far below.", "r²SCAN can give a metal moments that are too large, or that the real one lacks, and can choose the wrong order."], "structure": {"cell": {"a": 4.896, "b": 8.007, "c": 4.896, "beta": 109.57}, "sites": [["Fe", "2a", 0, 0, 0], ["Fe", "4c", 0.2501, 0.2553, 0.2519], ["Co", "2a", 0, 0.5046, 0], ["Co", "2b", 0, 0.5062, 0.5], ["Co", "2b", 0, 1.0032, 0.5], ["Co", "4c", 0.2512, 0.7539, 0.2495]], "relaxed_in": "r²SCAN", "before_relaxation": {"source": "a calculated one from the Alexandria database", "space_group": "C2", "cell": {"a": 4.912, "b": 7.991, "c": 4.911, "beta": 109.27}, "sites": [["Fe", "2a", 0, 0, 0], ["Fe", "4c", 0.2475, 0.2514, 0.2514], ["Co", "2a", 0, 0.4987, 0], ["Co", "2b", 0, 0.5078, 0.5], ["Co", "2b", 0, 0.9969, 0.5], ["Co", "4c", 0.2493, 0.7522, 0.2491]]}}, "values": {"formation_energy_eV_per_atom": -0.132, "energy_above_hull_meV_per_atom": 33, "cohesive_energy_eV_per_atom": 4.84, "band_gap_eV": 0.0, "states_at_fermi_level_per_eV_per_atom": 0.57, "unenhanced_sommerfeld_coefficient_mJ_per_K2_per_mol_of_atoms": 1.33, "density_g_per_cm3": 8.49, "volume_Å3_per_atom": 11.3, "magnetic_order": "ferromagnetic", "kind_of_order_is_decided_in_this_method": true, "net_moment_μB_per_formula_unit": 18.18, "dimensions_of_bonding": 3, "is_polar": true, "nearest_neighbours_Å": {"Fe–Co": 2.43, "Co–Co": 2.45}, "neighbours": {"Fe1": "10 Co (6 at 2.43 to 2.45 and 4 at 2.82 to 2.85 Å) and 4 Fe (2 at 2.49 and 2 at 2.80 Å)", "Fe2": "10 Co (7 at 2.43 to 2.46 and 3 at 2.83 to 2.84 Å) and 4 Fe (1 at 2.49 and 3 at 2.80 to 2.83 Å)", "Co1": "8 Co (4 at 2.45, 2 at 2.82 and 2 at 2.83 Å) and 6 Fe (4 at 2.45 and 2 at 2.84 Å)", "Co2": "6 Fe (2 at 2.44, 2 at 2.82 and 2 at 2.83 Å) and 8 Co (4 at 2.45, 2 at 2.46 and 2 at 2.82 Å)", "Co3": "6 Fe (2 at 2.43, 2 at 2.45 and 2 at 2.84 Å) and 8 Co (4 at 2.45, 2 at 2.82 and 2 at 2.83 Å)", "Co4": "6 Fe (5 at 2.43 to 2.46 and 1 at 2.85 Å) and 8 Co (3 at 2.45 to 2.46 and 5 at 2.82 to 2.83 Å)"}, "lowest_mixture_of_other_formulas": [{"formula": "Fe3Co4", "space_group": "I4/mmm", "share_of_atoms": 0.875, "formation_energy_eV_per_atom": -0.189, "structure_is_from": "Alexandria"}, {"formula": "Co", "share_of_atoms": 0.125}], "energy_above_that_mixture_meV_per_atom": 33}, "notes_on_the_results": {"notes": ["Another structure of this formula, one from Alexandria in space group Cmmm, lies 18 meV per atom below the crystal. That structure has a formation energy of −0.150 eV per atom and 11.3 Å³ per atom, and is listed with 8 atoms in its primitive cell. On its own mesh of k-points, that structure's gap is zero in r²SCAN."]}, "run_times": {"relaxation_and_ground_state": ["The learned potential PET-OMat, first guess at the structure, which DFT may not use (8 atoms): 9 s on 4 vCPUs (Intel Xeon).", "r²SCAN single point, 27 runs (8 atoms): from 13 s (96 k-points, spin-polarised) to 4.0 min (392 k-points, spin-polarised, light settings) on 4 vCPUs, summing to 24 min.", "r²SCAN single point, 26 runs (spin-polarised): from 10 s to 65 s (both of those: 16 atoms, 210 k-points, light settings) on 16 vCPUs, summing to 15 min.", "r²SCAN relaxation, 6 runs (spin-polarised): from 33 s (8 atoms, 448 k-points, 6 steps) to 1.9 min (16 atoms, 224 k-points, 7 steps) on 16 vCPUs, summing to 6.0 min.", "r²SCAN single point with band energies, 2 runs (8 atoms, 1,000 k-points, bands at 327 k-points, spin-polarised): 32 to 60 s each on 16 vCPUs.", "Together these used 7.7 vCPU-hours."]}}